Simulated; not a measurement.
{"property": "segregation of a dopant, solute or vacancy to a planar fault", "host": "Al", "host_structure": "fcc", "fault": "coherent twin boundary on (1 1 1)", "guest": "V on a site of Al", "series": ["Guests on sites of Al at the coherent twin boundary on (1 1 1) in fcc Al"], "definition": "A segregation energy is that of the cell with the guest at a site, less that with it at the reference, 9.2 Å from the fault's middle. A negative one means that the fault binds the guest.", "method": "r²SCAN, with plane waves and PAW, in a fixed periodic cell of 192 sites, in which the faults lie 19 Å apart and the guest 9.8 Å from its images. The learned potential PET-MAD, which knows no charge, relaxed 15 starts, with the guest or its neighbours pushed off each site. r²SCAN relaxed every atom, from each ideal site, keeping each start's symmetry. The plane waves faded out smoothly about a cutoff of 390 eV, with Gaussian smearing of 0.2 eV, and energies are taken to zero width. It was relaxed on 4×4×1 k-points, and its energy is on 10×10×2. The DFT code's search for lower electronic states ran on each final structure, on the coarser mesh, and included magnetic ones. PBEsol and RPBE repeated the main sites as single points on r²SCAN's structures, at 360 and 360 eV. The structures were scaled by 1.005 for PBEsol and 1.018 for RPBE, which brings the pure host to that functional's own volume. There is no spin–orbit coupling, and no vibration or temperature. Neighbours are listed out to 3.45 Å, or to 1.22 times the nearest one's distance if that is more.", "known_errors": "No segregation energy has been checked directly. The changes that they imply in an intrinsic fault's energy missed their check against four measured alloys of Cu and Ag, with 5 to 10% of solute: all fell, as measured, but the median error was 75% (8 mJ/m²), and the three of Cu fell too far. Wider or longer cells, or denser k-meshes, moved the energies of ten substitutional solutes in nonmagnetic elemental metals by 0.005 eV (5%) on average, and at most by 0.02. Larger cells weren't tried in compounds. A search with three times the starts and no symmetry changed one of 13 cases drawn at random, none of them an interstitial, by over 0.01 eV. That was Ni in TiN, by 0.06, which can leave its site in several directions. A metal's expansion is an estimate, corrected by the finer mesh's stress and a guessed stiffness, and can differ by 0.05 Å from its relaxed structure's.", "doubts": ["Some of these results are doubtful; see the notes after them."], "segregation_energy_on_the_site_nearest_the_fault's_middle_eV": {"r2SCAN": 0.02, "PBEsol": -0.008, "RPBE": -0.007}, "agreement": "A method is within 0.01 of zero, so the sign is unsure. They span 0.028, or 240% of their mean size.", "sites": [{"height_ang": 0.0, "segregation_energy_eV": {"r2SCAN": 0.02, "PBEsol": -0.008, "RPBE": -0.007}, "r2SCAN": {"without_the_guest": {"stacking": "hexagonal", "neighbours_ang": "6 Al at 2.825, 6 Al at 2.843"}, "neighbours_ang": "12 Al at 2.782", "move_off_the_site_ang": 0.0, "moment_muB": 1.46, "segregation_on_the_coarser_mesh_eV": 0.005}}, {"height_ang": -2.33, "segregation_energy_eV": {"r2SCAN": 0.103, "PBEsol": 0.181, "RPBE": 0.164}, "r2SCAN": {"without_the_guest": {"stacking": "cubic", "neighbours_ang": "9 Al at 2.824, 3 Al at 2.843"}, "neighbours_ang": "3 Al at 2.774, 6 Al at 2.785, 3 Al at 2.806", "move_off_the_site_ang": 0.05, "moment_muB": 1.73, "segregation_on_the_coarser_mesh_eV": 0.062}}, {"height_ang": -4.63, "segregation_energy_eV": {"r2SCAN": 0.035}, "r2SCAN": {"without_the_guest": {"stacking": "cubic", "neighbours_ang": "9 Al at 2.824, 3 Al at 2.829"}, "neighbours_ang": "3 Al at 2.766, 9 Al at 2.781", "move_off_the_site_ang": 0.02, "moment_muB": 1.62, "segregation_on_the_coarser_mesh_eV": -0.007}}, {"height_ang": -6.94, "segregation_energy_eV": {"r2SCAN": 0.058}, "r2SCAN": {"without_the_guest": {"stacking": "cubic", "neighbours_ang": "12 Al at 2.826"}, "neighbours_ang": "12 Al at 2.780", "move_off_the_site_ang": 0.0, "moment_muB": 1.64, "segregation_on_the_coarser_mesh_eV": 0.038}}, {"height_ang": -9.25, "role": "the reference", "stands_at_eV": 0.0, "r2SCAN": {"without_the_guest": {"stacking": "cubic", "neighbours_ang": "12 Al at 2.826"}, "neighbours_ang": "6 Al at 2.775, 6 Al at 2.781", "move_off_the_site_ang": 0.0, "moment_muB": 1.55}}], "change_in_the_fault's_energy_for_each_percent_of_those_sites_mJ_per_m2": {"about": "It's an estimate for dilute guests spread at random, with no segregation. One part sums the energies on the 5 atomic planes of Al nearest the fault, and is uncertain by about 6.7, from the reference alone. The other is from the clean fault's energies in the DFT code under biaxial strains of ±2%, as each per cent changes the lattice by −0.064%, taken as alike along all axes.", "r2SCAN": 6.8, "its_parts": {"from_the_sites": 6.9, "from_the_lattice": 0.0}}, "relaxation_volume_at_the_reference_from_the_cell's_pressure_r2SCAN_ang3": -3.1, "clean_fault_r2SCAN": {"energy_mJ_per_m2": 64.0, "expansion_along_the_normal_ang": 0.02, "volume_for_each_site_ang3": 15.99}, "perfect_crystal_r2SCAN": {"space_group": "Fm-3m (225)", "unstrained_cell_to_which_the_indices_refer": {"a_ang": 3.995, "b_ang": 3.995, "c_ang": 3.995, "alpha": 90.0, "beta": 90.0, "gamma": 90.0}, "bulk_modulus_at_fixed_shape_and_sites_GPa": 92}, "structures_r2SCAN": {"about": "The atoms are those nearest the guest, in Å from it, with z along the fault's normal.", "cell_ang": [[8.475, -4.893, 0.0], [0.0, 9.786, 0.0], [0.0, 0.0, 37.007]], "at_a_height_of_0.0_ang": ["V 0.000 0.000 0.000", "Al -1.388 0.801 -2.272", "Al -1.388 0.801 2.272", "Al 0.000 -1.603 -2.272", "Al 0.000 -1.603 2.272", "Al 1.388 0.801 -2.272", "Al 1.388 0.801 2.272", "Al 1.377 2.418 0.000", "Al 2.783 -0.017 0.000", "Al -1.406 -2.401 0.000", "Al 1.406 -2.401 0.000", "Al -2.783 -0.017 0.000", "Al -1.377 2.418 0.000", "Al -2.861 -1.652 -2.333", "Al -2.861 -1.652 2.333", "Al 2.861 -1.652 -2.333", "Al 2.861 -1.652 2.333", "Al 0.000 3.304 -2.333", "Al 0.000 3.304 2.333", "Al 4.212 0.797 -2.314", "Al 4.212 0.797 2.314", "Al -2.796 3.250 -2.314", "Al -2.796 3.250 2.314", "Al -1.416 -4.046 -2.314", "Al -1.416 -4.046 2.314", "Al 1.416 -4.046 -2.314", "Al 1.416 -4.046 2.314", "Al 2.796 3.250 -2.314", "Al 2.796 3.250 2.314", "Al -4.212 0.797 -2.314"], "at_the_reference": ["V 0.000 0.000 0.000", "Al 1.390 0.802 -2.264", "Al -1.390 -0.802 2.264", "Al 1.390 -0.802 2.264", "Al 0.000 -1.605 -2.264", "Al 0.000 1.605 2.264", "Al -1.390 0.802 -2.264", "Al 1.391 2.408 0.000", "Al 2.781 0.000 0.000", "Al -1.391 -2.408 0.000", "Al 1.391 -2.408 0.000", "Al -2.781 0.000 0.000", "Al -1.391 2.408 0.000", "Al 2.856 1.649 2.311", "Al -2.856 -1.649 -2.311", "Al 0.000 -3.298 2.311", "Al 2.856 -1.649 -2.311", "Al -2.856 1.649 2.311", "Al 0.000 3.298 -2.311", "Al -4.214 -0.799 2.301", "Al 2.799 3.250 -2.301", "Al -2.799 -3.250 2.301", "Al 4.214 0.799 -2.301", "Al -1.415 -4.049 -2.301", "Al 2.799 -3.250 2.301", "Al 1.415 -4.049 -2.301", "Al 4.214 -0.799 2.301", "Al -4.214 0.799 -2.301", "Al -1.415 4.049 2.301", "Al -2.799 3.250 -2.301"]}, "notes_on_the_results": {"doubts": ["The two farthest sites differ by 0.058 eV, or 56% of the largest energy near the fault, so the reference is that uncertain.", "In PBEsol the largest moments at the main sites are 0, 0 and 0 μB, unlike r²SCAN's, so its energies are of another magnetic state.", "In RPBE the largest moments at the main sites are 0.33, 0 and 1.06 μB, unlike r²SCAN's, so its energies are of another magnetic state."]}, "run_times": ["r²SCAN relaxation of the perfect crystal, in the DFT code (1 atoms): 9 s on 8 vCPUs (AMD EPYC).", "r²SCAN relaxation of a fault, with single points of it and of the perfect crystal, in the DFT code (16 atoms): 51 s on 16 vCPUs (AMD EPYC).", "a search of a guest's sites and forms on the learned potential PET-MAD (192 atoms): 93 s on 16 vCPUs (AMD EPYC).", "r²SCAN runs of the wide cell without a guest, in the DFT code, 2 runs (192 atoms): 51 to 69 s each on 16 vCPUs (AMD EPYC, Intel Xeon 6975P-C).", "r²SCAN relaxation and single point of a guest at one site, in the DFT code, 5 runs (192 atoms): 673 to 1,725 s each on 16 vCPUs (Intel Xeon, Intel Xeon 6975P-C).", "PBEsol search for the perfect crystal's volume, in the DFT code (1 atoms): 4 s on 8 vCPUs (AMD EPYC).", "PBEsol single points on r²SCAN's structures, in the DFT code, 2 runs (192 atoms): 335 to 374 s each on 16 vCPUs (Intel Xeon, Intel Xeon 6975P-C).", "PBEsol single points on r²SCAN's structures, in the DFT code (192 atoms): 28 s on one H100.", "RPBE search for the perfect crystal's volume, in the DFT code (1 atoms): 5 s on 8 vCPUs (AMD EPYC).", "RPBE single points on r²SCAN's structures, in the DFT code, 3 runs (192 atoms): 430 to 819 s each on 16 vCPUs (AMD EPYC, Intel Xeon 6975P-C)."]}